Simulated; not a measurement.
{"material": "amorphous Al₀.₅Ta₀.₅O₁.₄₅N₀.₃₆ on InP", "family": "amorphous insulators on silicon, germanium and other cubic channels", "design": {"channel": "InP", "host": "Al", "guest": "Ta", "share": 0.5, "nitrogen": 0.2}, "what": "one periodic stack of amorphous Al₀.₅Ta₀.₅O₁.₄₅N₀.₃₆ and InP(001), with two interfaces", "formula": "Al27In48Ta27N22O87P40", "method": "A stack is periodic, with two abrupt interfaces on InP(001), and has no native oxide, interlayer, hydrogen or fixed charge. Both of the channel's faces end in In. The insulator has just enough extra anions to take the electrons of the faces' cut bonds. The insulator was melted and quenched between the faces by the learned potential PET-MAD, with every mass set to 25 u, under restraints that keep the channel whole, its back bonds free of anions, the anions apart and the film unpolarised. Then r²SCAN relaxed it for up to about eight steps at one k-point, with the channel's inner planes held, and lined up the two sides by the potentials at their atoms. The insulator's edges are medians over 6 cells of the glass alone, which PET-MAD quenched and r²SCAN relaxed. They are from PBE0 with 1/ε∞ of exact exchange, in one snapshot of PET-MAD's zero-point and 300 K vibrations. The channel's edges are HSE06's at r²SCAN's lattice, with the valence edge raised as spin–orbit coupling raises r²SCAN's. The code is our DFT code, but for the channel's lattice and spin–orbit shift and the glass's ε∞, which are VASP's.", "check_against_measurements": {"summary": "This method failed its check, against internal photoemission from one group on 12 channels and photoemission from seven groups on silicon. Between channels, a change in the insulator's conduction edge over the channel's valence edge was 0.68 eV off (root mean square), where 0.5 was allowed and predicting no change gives 0.70. A change of insulator was 0.69 eV off for electrons, against 0.64, and 0.87 for holes, against 0.92. Without silica, both were about twice as far off as predicting no change. Against internal photoemission, the conduction edges of insulators other than silica lay 0.5 eV too low on silicon, on average, and 0.5 eV too high on germanium. Barriers for holes were 0.7 eV too high on average, and Al₂O₃'s and HfO₂'s on silicon 0.9 to 2.3 eV too high. Nine of the alloy channels weren't compared, SiGe among them. The channel's gap, which the barrier for electrons subtracts, is unchecked, as are the density, the permittivity and the bonds.", "properties": {}}, "caveats": ["The potential feels no long-range field, and it sets where the ions near the interface end up, and so the interface's dipole. Melting eight pairs again in r²SCAN moved their mean barriers by up to 0.7 eV, and the standard errors leave that out.", "A stack has a gap if r²SCAN gives it over 0.3 eV at its one k-point. The others are averaged in, and the mean is unsound if they are the majority.", "By our own rule, a cell is partly crystallised if its cations' strongest Bragg peak is over half a perfect crystal's. Glassy ones have 0.15 to 0.4 of it, and some lie between.", "The hybrid's gaps of these glasses can miss those of real films by about 2 eV either way. Silica's is 9.9 eV against a measured 8.9 (Afanas'ev and Stesmans, 2000)."], "against_photoemission": "This very pair wasn't compared. In the check's Al₂O₃ on InP, the insulator's conduction edge over the channel's valence edge is within 0.1 eV of one group's measured value, and the barrier for holes is 1.08 eV above what follows from that group's gap of the insulator. Nitrogen moves the valence edge, and this design may miss by another amount.", "this_stack": {"electron_barrier_ev": 1.8, "hole_barrier_ev": 1.641, "r2scan_gap_at_one_k_point_ev": 1.426}, "mean_of_all_stacks": {"electron_barrier_ev": 1.819, "hole_barrier_ev": 1.62, "percent_with_a_gap": 100.0}, "partly_crystallised": false, "strongest_bragg_peak_of_the_cations": 0.147, "mean_atom_of_the_channel_faces": {"bonds_to_insulator_anions": 2.312, "bonds_to_insulator_cations": 0.25, "bonds_along_the_face": 0.0, "share_with_under_four_bonds": 0.062}, "largest_force_left_ev_angstrom": 0.123, "quench_ps": 13.8, "structure_from_learned_potential": {"lattice_angstrom": [[11.81, 0.0, 0.0], [0.0, 11.81, 0.0], [0.0, 0.0, 33.855]], "sites_fractional": [["In", 0.0208, 0.0134, 0.4223], ["In", 0.2761, 0.2958, 0.443], ["In", 0.9942, 0.5006, 0.4454], ["In", 0.3026, 0.801, 0.4427], ["In", 0.5109, 0.0182, 0.4314], ["In", 0.7468, 0.2455, 0.4319], ["In", 0.4864, 0.5136, 0.4447], ["In", 0.7056, 0.7249, 0.4276], ["P", 0.1292, 0.3907, 0.3959], ["P", 0.3702, 0.1405, 0.3945], ["P", 0.1488, 0.8718, 0.3923], ["P", 0.3802, 0.639, 0.3948], ["P", 0.6256, 0.3904, 0.396], ["P", 0.8766, 0.131, 0.3883], ["P", 0.6266, 0.8841, 0.3884], ["P", 0.8759, 0.6267, 0.3972], ["In", 0.0119, 0.2627, 0.3499], ["In", 0.2601, 0.0103, 0.3485], ["In", 0.0046, 0.7501, 0.3509], ["In", 0.2552, 0.5091, 0.3508], ["In", 0.5038, 0.2578, 0.3512], ["In", 0.7549, 0.0044, 0.346], ["In", 0.4997, 0.7506, 0.3473], ["In", 0.7526, 0.5004, 0.3496], ["P", 0.125, 0.125, 0.3052], ["P", 0.375, 0.375, 0.3052], ["P", 0.125, 0.625, 0.3052], ["P", 0.375, 0.875, 0.3052], ["P", 0.625, 0.125, 0.3052], ["P", 0.875, 0.375, 0.3052], ["P", 0.625, 0.625, 0.3052], ["P", 0.875, 0.875, 0.3052], ["In", 0.0, 0.0, 0.2616], ["In", 0.25, 0.25, 0.2616], ["In", 0.0, 0.5, 0.2616], ["In", 0.25, 0.75, 0.2616], ["In", 0.5, 0.0, 0.2616], ["In", 0.75, 0.25, 0.2616], ["In", 0.5, 0.5, 0.2616], ["In", 0.75, 0.75, 0.2616], ["P", 0.125, 0.375, 0.218], ["P", 0.375, 0.125, 0.218], ["P", 0.125, 0.875, 0.218], ["P", 0.375, 0.625, 0.218], ["P", 0.625, 0.375, 0.218], ["P", 0.875, 0.125, 0.218], ["P", 0.625, 0.875, 0.218], ["P", 0.875, 0.625, 0.218], ["In", 0.0, 0.25, 0.1744], ["In", 0.25, 0.0, 0.1744], ["In", 0.0, 0.75, 0.1744], ["In", 0.25, 0.5, 0.1744], ["In", 0.5, 0.25, 0.1744], ["In", 0.75, 0.0, 0.1744], ["In", 0.5, 0.75, 0.1744], ["In", 0.75, 0.5, 0.1744], ["P", 0.125, 0.125, 0.1308], ["P", 0.375, 0.375, 0.1308], ["P", 0.125, 0.625, 0.1308], ["P", 0.375, 0.875, 0.1308], ["P", 0.625, 0.125, 0.1308], ["P", 0.875, 0.375, 0.1308], ["P", 0.625, 0.625, 0.1308], ["P", 0.875, 0.875, 0.1308], ["In", 0.9999, 0.9958, 0.0874], ["In", 0.2599, 0.2416, 0.0898], ["In", 0.9985, 0.5011, 0.0903], ["In", 0.2499, 0.75, 0.0869], ["In", 0.5093, 0.9942, 0.0847], ["In", 0.755, 0.2424, 0.0881], ["In", 0.5062, 0.496, 0.0841], ["In", 0.7418, 0.7548, 0.0848], ["P", 0.127, 0.3705, 0.0522], ["P", 0.3734, 0.1169, 0.0443], ["P", 0.1164, 0.8649, 0.0432], ["P", 0.3771, 0.6331, 0.0398], ["P", 0.6284, 0.3513, 0.0419], ["P", 0.8753, 0.1191, 0.0443], ["P", 0.6296, 0.8774, 0.0347], ["P", 0.8727, 0.6183, 0.0465], ["In", 0.0308, 0.2304, 0.0101], ["In", 0.2371, 0.0001, 0.0031], ["In", 0.002, 0.724, 0.001], ["In", 0.2369, 0.4915, 0.0072], ["In", 0.4888, 0.2365, 0.995], ["In", 0.7572, 0.024, 0.9877], ["In", 0.4564, 0.7919, 0.9905], ["In", 0.7641, 0.4806, 0.0044], ["O", 0.9872, 0.9338, 0.4752], ["O", 0.1346, 0.4423, 0.7728], ["O", 0.334, 0.3426, 0.563], ["Al", 0.5501, 0.4366, 0.7381], ["Al", 0.122, 0.3282, 0.7407], ["Ta", 0.799, 0.4008, 0.7696], ["O", 0.4915, 0.3499, 0.775], ["O", 0.8625, 0.6254, 0.8533], ["O", 0.6139, 0.1419, 0.455], ["O", 0.0615, 0.5714, 0.6638], ["Ta", 0.8437, 0.6813, 0.5972], ["Ta", 0.0402, 0.7147, 0.6853], ["O", 0.906, 0.5411, 0.5933], ["Al", 0.3727, 0.0163, 0.5089], ["O", 0.5582, 0.3035, 0.5324], ["O", 0.4815, 0.3709, 0.6937], ["Ta", 0.8707, 0.5732, 0.9113], ["O", 0.7491, 0.9319, 0.5728], ["O", 0.3046, 0.972, 0.6301], ["O", 0.6807, 0.5851, 0.9033], ["Al", 0.4091, 0.3024, 0.518], ["O", 0.1124, 0.5915, 0.4775], ["N", 0.6716, 0.1586, 0.6583], ["Ta", 0.2033, 0.585, 0.7662], ["Al", 0.5508, 0.0927, 0.8458], ["Al", 0.0787, 0.0957, 0.5843], ["O", 0.9057, 0.1708, 0.8961], ["O", 0.8714, 0.2881, 0.627], ["Al", 0.9436, 0.142, 0.7501], ["N", 0.9047, 0.9711, 0.9495], ["O", 0.6859, 0.6875, 0.6126], ["O", 0.1866, 0.5193, 0.5501], ["Ta", 0.0128, 0.0915, 0.933], ["O", 0.098, 0.783, 0.5227], ["Al", 0.8183, 0.8272, 0.6809], ["O", 0.8048, 0.9609, 0.651], ["Ta", 0.9712, 0.8514, 0.9149], ["O", 0.2856, 0.826, 0.8635], ["N", 0.5558, 0.9764, 0.6194], ["O", 0.9002, 0.8468, 0.8679], ["O", 0.4015, 0.4059, 0.9976], ["O", 0.2147, 0.2583, 0.8919], ["O", 0.2303, 0.9774, 0.497], ["Al", 0.9247, 0.8709, 0.7631], ["Al", 0.4844, 0.7616, 0.4965], ["N", 0.6003, 0.6587, 0.4733], ["O", 0.6045, 0.5376, 0.5458], ["O", 0.7558, 0.1957, 0.9628], ["O", 0.093, 0.6395, 0.8044], ["Ta", 0.839, 0.1527, 0.6507], ["Al", 0.8691, 0.9406, 0.6022], ["Al", 0.6336, 0.3973, 0.5637], ["O", 0.1781, 0.2031, 0.5957], ["N", 0.0016, 0.2827, 0.9491], ["O", 0.6939, 0.7965, 0.8769], ["Ta", 0.4988, 0.5168, 0.9733], ["Al", 0.3272, 0.3933, 0.7019], ["O", 0.8121, 0.4998, 0.4878], ["O", 0.889, 0.5269, 0.7764], ["Ta", 0.235, 0.1121, 0.7273], ["O", 0.461, 0.6355, 0.939], ["O", 0.5741, 0.0359, 0.8919], ["O", 0.9787, 0.3388, 0.5418], ["N", 0.1827, 0.3005, 0.5064], ["O", 0.2468, 0.7287, 0.5743], ["O", 0.1425, 0.6903, 0.7272], ["Ta", 0.8303, 0.2826, 0.9267], ["Ta", 0.1776, 0.3639, 0.5597], ["O", 0.5359, 0.8438, 0.9326], ["Al", 0.3244, 0.9072, 0.6791], ["O", 0.5261, 0.4312, 0.8629], ["O", 0.7802, 0.3835, 0.5593], ["N", 0.9148, 0.7016, 0.9412], ["N", 0.4853, 0.6968, 0.8511], ["O", 0.1353, 0.9546, 0.579], ["O", 0.6416, 0.1905, 0.8242], ["O", 0.9452, 0.0705, 0.6107], ["Ta", 0.4914, 0.9839, 0.7582], ["O", 0.695, 0.4086, 0.7278], ["O", 0.2403, 0.1485, 0.674], ["Ta", 0.1444, 0.6067, 0.9228], ["Al", 0.3272, 0.6879, 0.8494], ["O", 0.9226, 0.0114, 0.7701], ["Al", 0.103, 0.4291, 0.6567], ["O", 0.7622, 0.6824, 0.5425], ["Ta", 0.53, 0.6971, 0.7928], ["N", 0.1281, 0.7774, 0.9226], ["O", 0.4156, 0.992, 0.5586], ["N", 0.4433, 0.9045, 0.4746], ["O", 0.4015, 0.1593, 0.5015], ["Al", 0.9176, 0.3886, 0.5887], ["O", 0.6145, 0.049, 0.7282], ["O", 0.8726, 0.7112, 0.6532], ["O", 0.4449, 0.2077, 0.8531], ["O", 0.7312, 0.3376, 0.8874], ["O", 0.5981, 0.3729, 0.6134], ["O", 0.3244, 0.6409, 0.7996], ["O", 0.0856, 0.8137, 0.6446], ["O", 0.6166, 0.5858, 0.9989], ["Al", 0.6229, 0.1904, 0.5045], ["Ta", 0.5951, 0.9463, 0.5658], ["N", 0.1153, 0.1028, 0.9777], ["N", 0.4269, 0.1932, 0.628], ["N", 0.0912, 0.9867, 0.9001], ["O", 0.0538, 0.3589, 0.6975], ["Ta", 0.4781, 0.0114, 0.934], ["O", 0.8845, 0.269, 0.7687], ["O", 0.1375, 0.6269, 0.9817], ["O", 0.0687, 0.3938, 0.6069], ["Al", 0.795, 0.7649, 0.8395], ["O", 0.9013, 0.1477, 0.6992], ["Al", 0.8465, 0.368, 0.5108], ["O", 0.5428, 0.5727, 0.759], ["O", 0.8935, 0.7695, 0.7979], ["O", 0.5711, 0.0546, 0.9764], ["Al", 0.9486, 0.63, 0.808], ["O", 0.2215, 0.9566, 0.7119], ["O", 0.2574, 0.6062, 0.8848], ["O", 0.0929, 0.1761, 0.7512], ["O", 0.301, 0.7782, 0.6552], ["O", 0.2662, 0.2881, 0.7315], ["O", 0.3383, 0.037, 0.8946], ["N", 0.3388, 0.6971, 0.4947], ["N", 0.3678, 0.0801, 0.7573], ["O", 0.5691, 0.4071, 0.9435], ["N", 0.0306, 0.0992, 0.5329], ["O", 0.4238, 0.1782, 0.9395], ["Al", 0.7082, 0.586, 0.5066], ["Ta", 0.2151, 0.8331, 0.612], ["Ta", 0.6158, 0.9812, 0.6755], ["Ta", 0.1972, 0.6558, 0.519], ["O", 0.6766, 0.7343, 0.8038], ["Ta", 0.0887, 0.9443, 0.5166], ["O", 0.2563, 0.3793, 0.6545], ["O", 0.6751, 0.8435, 0.6922], ["O", 0.3054, 0.5191, 0.7266], ["Ta", 0.0473, 0.2249, 0.4954], ["Al", 0.6249, 0.6741, 0.5671], ["O", 0.0986, 0.1524, 0.4498], ["O", 0.6961, 0.4041, 0.81], ["Al", 0.4164, 0.0455, 0.6079], ["Ta", 0.1124, 0.3609, 0.9171], ["O", 0.5466, 0.7883, 0.546], ["O", 0.9446, 0.3355, 0.4679], ["Ta", 0.2335, 0.9023, 0.9072], ["O", 0.471, 0.8187, 0.7633], ["O", 0.7571, 0.2553, 0.4942], ["N", 0.0271, 0.5052, 0.8996], ["N", 0.3974, 0.3903, 0.4735], ["Ta", 0.5529, 0.3209, 0.8241], ["N", 0.9321, 0.81, 0.7155], ["O", 0.5347, 0.9894, 0.8107], ["N", 0.2071, 0.4533, 0.9458], ["O", 0.9292, 0.8138, 0.5865], ["Al", 0.2738, 0.2371, 0.635], ["Ta", 0.5504, 0.2714, 0.6506], ["N", 0.3383, 0.9112, 0.9586], ["Al", 0.3458, 0.1885, 0.8932], ["O", 0.616, 0.0718, 0.5345], ["Ta", 0.5753, 0.7184, 0.8971], ["Al", 0.6324, 0.4418, 0.898], ["N", 0.8295, 0.4521, 0.9473], ["O", 0.4627, 0.9426, 0.6935]]}, "structure_after_r2scan": {"lattice_angstrom": [[11.81, 0.0, 0.0], [0.0, 11.81, 0.0], [0.0, 0.0, 33.855]], "sites_fractional": [["In", 0.0175, 0.0177, 0.4235], ["In", 0.2718, 0.2639, 0.444], ["In", 0.0009, 0.4855, 0.4406], ["In", 0.2883, 0.7966, 0.4429], ["In", 0.5068, 0.0062, 0.432], ["In", 0.7376, 0.2447, 0.4318], ["In", 0.4649, 0.5067, 0.4452], ["In", 0.697, 0.7099, 0.4293], ["P", 0.1346, 0.377, 0.3948], ["P", 0.3709, 0.1291, 0.393], ["P", 0.1405, 0.8718, 0.3927], ["P", 0.3706, 0.6378, 0.3944], ["P", 0.6168, 0.3899, 0.3964], ["P", 0.8709, 0.1314, 0.3888], ["P", 0.6279, 0.8756, 0.39], ["P", 0.8721, 0.6191, 0.3982], ["In", 0.0083, 0.2593, 0.3494], ["In", 0.255, 0.0046, 0.3479], ["In", 0.9991, 0.7464, 0.3514], ["In", 0.2518, 0.505, 0.3504], ["In", 0.5018, 0.2547, 0.3511], ["In", 0.7519, 0.0006, 0.3467], ["In", 0.4971, 0.7475, 0.3479], ["In", 0.7484, 0.4967, 0.3498], ["P", 0.125, 0.125, 0.3052], ["P", 0.375, 0.375, 0.3052], ["P", 0.125, 0.625, 0.3052], ["P", 0.375, 0.875, 0.3052], ["P", 0.625, 0.125, 0.3052], ["P", 0.875, 0.375, 0.3052], ["P", 0.625, 0.625, 0.3052], ["P", 0.875, 0.875, 0.3052], ["In", 0.0, 0.0, 0.2616], ["In", 0.25, 0.25, 0.2616], ["In", 0.0, 0.5, 0.2616], ["In", 0.25, 0.75, 0.2616], ["In", 0.5, 0.0, 0.2616], ["In", 0.75, 0.25, 0.2616], ["In", 0.5, 0.5, 0.2616], ["In", 0.75, 0.75, 0.2616], ["P", 0.125, 0.375, 0.218], ["P", 0.375, 0.125, 0.218], ["P", 0.125, 0.875, 0.218], ["P", 0.375, 0.625, 0.218], ["P", 0.625, 0.375, 0.218], ["P", 0.875, 0.125, 0.218], ["P", 0.625, 0.875, 0.218], ["P", 0.875, 0.625, 0.218], ["In", 0.0, 0.25, 0.1744], ["In", 0.25, 0.0, 0.1744], ["In", 0.0, 0.75, 0.1744], ["In", 0.25, 0.5, 0.1744], ["In", 0.5, 0.25, 0.1744], ["In", 0.75, 0.0, 0.1744], ["In", 0.5, 0.75, 0.1744], ["In", 0.75, 0.5, 0.1744], ["P", 0.125, 0.125, 0.1308], ["P", 0.375, 0.375, 0.1308], ["P", 0.125, 0.625, 0.1308], ["P", 0.375, 0.875, 0.1308], ["P", 0.625, 0.125, 0.1308], ["P", 0.875, 0.375, 0.1308], ["P", 0.625, 0.625, 0.1308], ["P", 0.875, 0.875, 0.1308], ["In", 0.9972, 0.999, 0.087], ["In", 0.2569, 0.2447, 0.0893], ["In", 0.9971, 0.503, 0.0901], ["In", 0.2475, 0.7518, 0.0865], ["In", 0.5066, 0.9973, 0.0841], ["In", 0.7531, 0.2443, 0.0879], ["In", 0.5035, 0.4989, 0.0838], ["In", 0.7377, 0.7593, 0.0847], ["P", 0.1271, 0.3763, 0.0509], ["P", 0.3719, 0.1219, 0.0431], ["P", 0.1148, 0.8691, 0.0428], ["P", 0.3759, 0.6373, 0.0394], ["P", 0.6247, 0.3536, 0.0418], ["P", 0.8742, 0.1234, 0.043], ["P", 0.627, 0.882, 0.0336], ["P", 0.8711, 0.6238, 0.0471], ["In", 0.0309, 0.235, 0.009], ["In", 0.2344, 0.0039, 0.0018], ["In", 0.9987, 0.7296, 0.001], ["In", 0.2371, 0.4971, 0.0052], ["In", 0.4874, 0.2403, 0.9934], ["In", 0.7528, 0.0333, 0.9865], ["In", 0.4552, 0.795, 0.99], ["In", 0.7613, 0.4857, 0.0062], ["O", 0.9763, 0.9281, 0.474], ["O", 0.1292, 0.4306, 0.7753], ["O", 0.3268, 0.3329, 0.564], ["Al", 0.5406, 0.4298, 0.7366], ["Al", 0.1125, 0.3183, 0.7422], ["Ta", 0.7931, 0.398, 0.7646], ["O", 0.4898, 0.3382, 0.7734], ["O", 0.8525, 0.621, 0.8513], ["O", 0.6005, 0.1414, 0.4535], ["O", 0.0422, 0.5569, 0.6632], ["Ta", 0.8252, 0.6692, 0.5965], ["Ta", 0.0233, 0.7005, 0.6847], ["O", 0.8904, 0.5305, 0.5917], ["Al", 0.3547, 0.008, 0.508], ["O", 0.5453, 0.289, 0.5306], ["O", 0.4668, 0.3637, 0.6934], ["Ta", 0.8667, 0.5724, 0.9104], ["O", 0.7299, 0.928, 0.5706], ["O", 0.291, 0.959, 0.631], ["O", 0.6758, 0.5924, 0.9035], ["Al", 0.3949, 0.2927, 0.5176], ["O", 0.1012, 0.5792, 0.4785], ["N", 0.6559, 0.1463, 0.657], ["Ta", 0.192, 0.5755, 0.767], ["Al", 0.5472, 0.0914, 0.8448], ["Al", 0.0641, 0.0851, 0.5843], ["O", 0.9059, 0.1804, 0.8953], ["O", 0.8542, 0.2801, 0.6276], ["Al", 0.9316, 0.1352, 0.7488], ["N", 0.9029, 0.9758, 0.9479], ["O", 0.6686, 0.6762, 0.6133], ["O", 0.1765, 0.5125, 0.5524], ["Ta", 0.0109, 0.0962, 0.9313], ["O", 0.0813, 0.7714, 0.5233], ["Al", 0.8021, 0.8134, 0.6794], ["O", 0.7867, 0.9486, 0.6495], ["Ta", 0.9694, 0.856, 0.9135], ["O", 0.2812, 0.8296, 0.8621], ["N", 0.5401, 0.9646, 0.6176], ["O", 0.8955, 0.8416, 0.8672], ["O", 0.4003, 0.4094, 0.9947], ["O", 0.2136, 0.2629, 0.8897], ["O", 0.2148, 0.9607, 0.4957], ["Al", 0.911, 0.8644, 0.761], ["Al", 0.4684, 0.753, 0.4961], ["N", 0.5808, 0.6509, 0.4732], ["O", 0.5789, 0.5263, 0.5472], ["O", 0.7527, 0.2054, 0.9606], ["O", 0.0819, 0.6316, 0.8045], ["Ta", 0.8238, 0.1424, 0.6498], ["Al", 0.8494, 0.9319, 0.6005], ["Al", 0.6137, 0.3852, 0.5635], ["O", 0.1646, 0.1915, 0.5963], ["N", 0.0013, 0.2878, 0.9482], ["O", 0.6849, 0.8013, 0.8739], ["Ta", 0.4988, 0.5188, 0.971], ["Al", 0.3132, 0.385, 0.7012], ["O", 0.7737, 0.4813, 0.4874], ["O", 0.8821, 0.525, 0.7723], ["Ta", 0.2217, 0.1002, 0.7276], ["O", 0.4554, 0.6372, 0.9377], ["O", 0.5681, 0.0315, 0.8904], ["O", 0.9546, 0.3253, 0.542], ["N", 0.1653, 0.2989, 0.5104], ["O", 0.2363, 0.7205, 0.5743], ["O", 0.1245, 0.6758, 0.7272], ["Ta", 0.8322, 0.2936, 0.9263], ["Ta", 0.1707, 0.3569, 0.5626], ["O", 0.5342, 0.8461, 0.9328], ["Al", 0.3118, 0.8933, 0.6799], ["O", 0.5284, 0.432, 0.8602], ["O", 0.76, 0.3732, 0.5599], ["N", 0.9217, 0.7004, 0.9388], ["N", 0.4769, 0.6951, 0.8507], ["O", 0.1191, 0.9434, 0.5797], ["O", 0.644, 0.1895, 0.8266], ["O", 0.9274, 0.0609, 0.6092], ["Ta", 0.483, 0.9779, 0.7564], ["O", 0.6846, 0.4056, 0.7241], ["O", 0.2148, 0.1334, 0.6743], ["Ta", 0.1294, 0.6133, 0.9229], ["Al", 0.3183, 0.6885, 0.8493], ["O", 0.909, 0.0043, 0.7686], ["Al", 0.0851, 0.4154, 0.6572], ["O", 0.7393, 0.6685, 0.5429], ["Ta", 0.5194, 0.6903, 0.792], ["N", 0.126, 0.786, 0.9225], ["O", 0.3965, 0.9876, 0.5582], ["N", 0.4305, 0.8976, 0.4751], ["O", 0.3658, 0.1535, 0.4985], ["Al", 0.8994, 0.3778, 0.5887], ["O", 0.6075, 0.0354, 0.726], ["O", 0.8573, 0.6968, 0.6525], ["O", 0.4432, 0.2081, 0.8516], ["O", 0.748, 0.3644, 0.8852], ["O", 0.576, 0.3576, 0.6126], ["O", 0.3141, 0.6358, 0.7998], ["O", 0.0691, 0.7981, 0.6436], ["O", 0.6149, 0.5895, 0.997], ["Al", 0.618, 0.1801, 0.5033], ["Ta", 0.5757, 0.936, 0.5634], ["N", 0.1158, 0.1095, 0.9753], ["N", 0.4098, 0.1791, 0.6306], ["N", 0.0881, 0.9906, 0.8983], ["O", 0.0404, 0.3513, 0.6999], ["Ta", 0.473, 0.0154, 0.9332], ["O", 0.8742, 0.2638, 0.7659], ["O", 0.1332, 0.6329, 0.9812], ["O", 0.0513, 0.3805, 0.6074], ["Al", 0.7872, 0.7606, 0.8383], ["O", 0.8885, 0.1352, 0.698], ["Al", 0.8278, 0.3604, 0.5107], ["O", 0.5289, 0.5644, 0.7584], ["O", 0.8837, 0.7646, 0.7964], ["O", 0.5674, 0.0629, 0.9749], ["Al", 0.9369, 0.6241, 0.8062], ["O", 0.2119, 0.9435, 0.7139], ["O", 0.242, 0.6125, 0.8846], ["O", 0.0812, 0.1665, 0.7524], ["O", 0.2851, 0.7654, 0.6559], ["O", 0.2544, 0.2778, 0.7305], ["O", 0.3354, 0.0423, 0.8942], ["N", 0.3229, 0.6901, 0.4943], ["N", 0.3628, 0.079, 0.7535], ["O", 0.5706, 0.4101, 0.9408], ["N", 0.0214, 0.0904, 0.5324], ["O", 0.4214, 0.184, 0.9378], ["Al", 0.6804, 0.5735, 0.5072], ["Ta", 0.2008, 0.822, 0.6123], ["Ta", 0.6031, 0.9675, 0.6733], ["Ta", 0.1837, 0.6464, 0.5194], ["O", 0.666, 0.7267, 0.8026], ["Ta", 0.0734, 0.9331, 0.5164], ["O", 0.2389, 0.3661, 0.6545], ["O", 0.6593, 0.8283, 0.6903], ["O", 0.2897, 0.5105, 0.7259], ["Ta", 0.0322, 0.2238, 0.4976], ["Al", 0.6035, 0.6619, 0.5685], ["O", 0.0979, 0.1551, 0.4518], ["O", 0.6945, 0.4001, 0.806], ["Al", 0.4005, 0.034, 0.6082], ["Ta", 0.1099, 0.3654, 0.9149], ["O", 0.5284, 0.777, 0.5464], ["O", 0.9329, 0.3349, 0.4678], ["Ta", 0.2309, 0.9059, 0.9061], ["O", 0.4594, 0.8136, 0.7639], ["O", 0.7542, 0.2366, 0.4947], ["N", 0.0197, 0.5036, 0.898], ["N", 0.3793, 0.3799, 0.4733], ["Ta", 0.5537, 0.3181, 0.8226], ["N", 0.9171, 0.8009, 0.7139], ["O", 0.5286, 0.993, 0.8083], ["N", 0.2001, 0.4593, 0.9444], ["O", 0.9068, 0.8039, 0.5853], ["Al", 0.2567, 0.2222, 0.6366], ["Ta", 0.5336, 0.2595, 0.6514], ["N", 0.3369, 0.9145, 0.9574], ["Al", 0.3437, 0.1931, 0.8917], ["O", 0.5929, 0.058, 0.53], ["Ta", 0.5695, 0.723, 0.8962], ["Al", 0.6321, 0.4496, 0.8956], ["N", 0.8319, 0.4602, 0.9498], ["O", 0.451, 0.9305, 0.6924]]}, "definitions": "The barrier for holes is the channel's valence edge less the insulator's, and that for electrons is the insulator's conduction edge less the channel's. By our own rule, the glass's valence edge passes over one filled level for every 20 anions, which in oxides usually puts it 0.2 to 0.7 eV under the highest, and with nitrogen can put it further. Its conduction edge passes over up to as many empty levels that are spread over fewer than ten atoms.", "run_times": ["r²SCAN and HSE06 on the channel's crystal in our DFT code (8 atoms): 28 s on 16 vCPUs (AMD EPYC).", "melt, quench and vibrations of the glass with PET-MAD, 6 runs (107 atoms): 2,196 to 2,547 s each on 4 vCPUs (AMD EPYC).", "r²SCAN relaxation of the glass in our DFT code, 6 runs (107 atoms): 166 to 390 s each on 16 vCPUs (AMD EPYC, Intel Xeon).", "levels of the glass in our DFT code, once with HSE06 and twice with dielectric-dependent PBE0, 6 runs (107 atoms): 155 to 775 s each on 16 vCPUs (AMD EPYC, Intel Xeon).", "melt and quench of the insulator on the channel with PET-MAD, 10 runs (251 atoms): 882 to 6,106 s each on 16 vCPUs (AMD EPYC, Intel Xeon).", "r²SCAN relaxation of the stack in our DFT code, 10 runs (251 atoms): 221 to 434 s each on 16 vCPUs (AMD EPYC)."]}